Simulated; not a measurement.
{"step": "CNH* → NH* + C*", "face": "Ir(111)", "about": "Part of a network of reactions for the thermal atomic layer deposition of Ir on itself. The slab was cut from the crystal at rev-vdW-DF2's lattice (a = 3.859 Å), and is 11.1 Å thick, with its lowest 67% of atoms held. In rev-vdW-DF2's tests of this slab with Cl, CO and an adatom, a finer k-mesh than the energies' moved an energy of adsorption by up to 0.02 eV (1.0%), a wider cell (where the site was the same) by 0.05 eV (2.3%), and more held layers by 0.06 eV (2.9%), where the percentages are of those energies' mean size.", "method": "Plane-wave PAW DFT in our DFT code. rev-vdW-DF2 made the structures and vibrations, from starts that learned potentials proposed, and r²SCAN+rVV10, optB88-vdW and RPBE are single points on those structures. optB88-vdW is close kin to rev-vdW-DF2, so their agreement shows little, and RPBE has no dispersion, so it binds large fragments too weakly. A star marks what is adsorbed. Each fragment is alone in its cell on a clean face, where a film that grows is crowded and rough. Energies are electronic, with no zero-point energy unless they say so. The slab is Ir96, with its lowest 64 atoms held, in a cell of 1.03 nm² by 27.5 Å, with a dipole correction. Its k-mesh is 2×2 shifted for structures and 3×3 shifted for energies, which are extrapolated from a Gaussian smearing of 0.2 eV. Each energy had a search for lower electronic states. rev-vdW-DF2's also tested for a magnet, and the other methods have spin only where it found one. Wavenumbers are with the slab held still, so by the reduced mass the stretch of a bond to one of its atoms is too low, by up to about half where that atom is much the lighter. Reactants and products are each at their lowest found, and apart, from runs that aren't among those timed here. Atoms count as bonded within 1.22 times the sum of their covalent radii plus 0.1 Å, and hollows of different stacking aren't told apart.", "search": "The learned potential PET-MAD began 18 scans and 40 guesses with the bonds half made, and refined the lowest, which it also tried at 24 other places. Another learned potential climbed from 32 copies of the lowest tops. DFT tried 4 of the lowest paths, and a lower one may exist. Moves between sites and conformers are taken to be faster than the step. One calculator jumped between all these structures, which is the likely cause of any warning on its trajectory's energy.", "known_errors": ["Against 15 barriers of small molecules on Ru, Rh, Ir and NiAl, derived from measurements (three are those of functionals that match molecular beams, one of them RPBE), the mean absolute error was 0.41 eV (46% of the mean size) in rev-vdW-DF2, 0.50 (55%) in r²SCAN+rVV10, 0.35 (39%) in optB88-vdW and 0.16 (18%) in RPBE. On average rev-vdW-DF2 put the 7 from the gas 0.56 eV (77%) too low, the 5 splittings on the surface 0.29 eV (31%) too low and the 3 recombinations 0.28 eV (22%) too high. In rev-vdW-DF2, 29 differences between them of over 0.2 eV (0.87 on average) were 58% off, and 86% had the right sign. So rev-vdW-DF2 missed our pass mark (0.2 eV and 25%, with differences under 50% off and 85% right in sign). RPBE met it. Trends between faces are barely tested. No measured case had a halogen, a precursor or a large ligand, or was on Mo or a silicide.", "A random 162 steps were searched again on PET-MAD alone, about three times as hard and from another seed. In rev-vdW-DF2 its top was over 0.1 eV lower (about 14% of a typical barrier) in 24, and that much higher in 11. Only 10 of the lower ones were converged saddles that lead to the products, and those were at most 0.5 eV lower.", "As a test of the program alone, VASP made r²SCAN+rVV10 single points on the same structures for 1099 steps of smaller fragments without spin. Its barriers differed from our DFT code's by a mean 0.004 eV (0.6% of their mean size), and by at most 0.03."], "outcome": "The top is a saddle that was converged on DFT's forces, with a negative curvature along its mode. DFT relaxations from its two sides gave the structures before and after it. Those could stop at 0.05 eV/Å, so either may be a shelf and no true minimum.", "top_above_the_reactants_eV": {"rev-vdW-DF2": 1.78, "r²SCAN+rVV10": 1.74, "optB88-vdW": 1.98, "RPBE": 2.21, "range": "0.47 eV, 24% of their mean size (0.24 eV without RPBE)"}, "reaction_energy_eV": {"rev-vdW-DF2": -0.3, "r²SCAN+rVV10": -0.45, "optB88-vdW": -0.14, "RPBE": 0.11, "range": "0.56 eV, 224% of their mean size (0.31 eV without RPBE)", "signs": "differ, but only by RPBE's"}, "rates": {"about": "By transition-state theory, at kT/h over the highest in free energy of the top and the two sides, with no tunnelling, diffusion or count of equivalent paths. Where two fragments meet, a constant is per site, and is to be multiplied by both coverages. The adsorbate's atoms vibrate harmonically on a rigid slab, with imaginary modes and those under 50 cm⁻¹ raised to that, which understates the entropy of what is loosely bound.", "°C": [200, 300, 400], "forward": {"rev-vdW-DF2_zero_point_change_to_the_top_eV": -0.03, "rev-vdW-DF2_prefactor_over_the_top_at_300_°C_per_s": "1.5e+11", "log10_rate_constant_per_s": {"rev-vdW-DF2": [-7.5, -4.2, -2.0], "r²SCAN+rVV10": [-7.0, -3.9, -1.7], "optB88-vdW": [-9.5, -6.0, -3.4], "RPBE": [-12.0, -8.0, -5.2], "range": [5.0, 4.1, 3.5], "range_without_RPBE": [2.5, 2.1, 1.7]}}, "backward": {"rev-vdW-DF2_zero_point_change_to_the_top_eV": -0.05, "rev-vdW-DF2_prefactor_over_the_top_at_300_°C_per_s": "1.6e+13", "log10_rate_constant_per_s": {"rev-vdW-DF2": [-8.5, -4.7, -1.9], "r²SCAN+rVV10": [-9.6, -5.6, -2.7], "optB88-vdW": [-8.9, -5.0, -2.2], "RPBE": [-8.6, -4.8, -2.0], "range": [1.1, 0.9, 0.8], "range_without_RPBE": [1.1, 0.9, 0.8]}}}, "in_rev-vdW-DF2": {"apart": {"CNH*": "C to 1 Ir", "C*": "C to 3 Ir", "NH*": "N to 3 Ir"}, "along_the_path": {"before": {"eV_against_the_top_on_the_structures_mesh": -1.58, "parting_C1–N2_Å": 1.25, "bonded": "C to 3 Ir"}, "top": {"eV_against_the_top_on_the_structures_mesh": 0.0, "parting_C1–N2_Å": 1.74, "bonded": "C to 3 Ir; N to 3 Ir"}, "after": {"eV_against_the_top_on_the_structures_mesh": -0.59, "parting_C1–N2_Å": 2.29, "bonded": "C to 3 Ir; N to 3 Ir"}}, "at_the_top": {"bonds_to_the_slab_Å": {"C1–Ir(s)": [1.94, 1.99, 1.99], "N2–Ir(s)": [2.07, 2.17, 2.17]}, "own_bonds_Å": {"C1–N2": 1.74, "N2–H3": 1.03}, "bader_charge_e": -0.75, "bader_charges_e": {"C1": -0.32, "N2": -0.86, "H3": 0.43}, "work_function_eV": {"clean": 5.75, "with_it": 5.26}, "d_band_centre_of_the_bonded_atoms_when_clean_eV": -2.13, "largest_move_of_a_slab_atom_Å": 0.17, "wavenumbers_cm-1": "455i 236 377 464 491 508 729 924 3374", "structure_Å": "C1 0.00 0.00 1.13; N2 -1.49 0.86 1.43; H3 -1.58 0.91 2.45; Ir(s) -1.47 -0.87 0.11; Ir(s) 1.41 -0.82 0.07; Ir(s) 0.01 1.71 0.11; Ir(s) -2.84 1.64 0.08"}}, "run_times": ["a search for a fragment's poses with the learned potential PET-MAD (99 atoms): 192 s on 16 vCPUs (AMD EPYC).", "a search for a step's saddles with the learned potential PET-MAD (99 atoms): 1,384 s on 16 vCPUs (AMD EPYC).", "rev-vdW-DF2 search for a saddle and its ends in our DFT code, with the learned potential PET-MAD choosing the steps, 2 runs (99 atoms): 1,010 to 1,883 s each on 16 vCPUs (AMD EPYC).", "rev-vdW-DF2 relaxation of a slab in our DFT code (96 atoms): 58 s on 16 vCPUs (AMD EPYC).", "rev-vdW-DF2 single point on a slab in our DFT code, with a search for lower electronic states, 3 runs (96 to 99 atoms): 30 to 561 s each on 16 vCPUs (AMD EPYC).", "r²SCAN+rVV10 single point on a slab in our DFT code, with a search for lower electronic states, 2 runs (96 to 99 atoms): 206 to 343 s each on 16 vCPUs (AMD EPYC).", "optB88-vdW single point on a slab in our DFT code, with a search for lower electronic states, 2 runs (96 to 99 atoms): 52 to 97 s each on 16 vCPUs (AMD EPYC).", "RPBE single point on a slab in our DFT code, with a search for lower electronic states, 2 runs (96 to 99 atoms): 39 to 76 s each on 16 vCPUs (AMD EPYC).", "searches for saddles and their ends with a learned potential, and not DFT (99 atoms): 15 s on one shared H100.", "rev-vdW-DF2 force constants of an adsorbate by finite differences in our DFT code (99 atoms): 498 s on 16 vCPUs (AMD EPYC)."]}